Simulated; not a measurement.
{"formula": "TiCo3Ga2", "space_group": "P4/mmm", "property": "Bader charges", "method": {"name": "r²SCAN, with Bader's analysis of the density", "program": "our DFT code", "known_error": "In our tests on over 100 crystals, our DFT code's and VASP's mean charges of an element differed by 0.01 e in the median, and by about 0.3 e at most, in perchlorates, where our DFT code's match a calculation with all the electrons."}, "notes": ["Sites are numbered by element in the order of the structure's list, and are given only where an element's atoms differ by 0.05 e or more.", "A Bader charge is not an oxidation state: in a salt it's usually smaller, and in an alloy it also counts how the atoms share the space.", "Our own script averages the atoms' charges, and gives any maximum of the density on a bond between two like atoms of a non-metal or metalloid to those atoms.", "Electrons between the atoms, as in an electride, count as an atom's unless the density has a maximum there.", "The remaining notes are on the crystal's structure and ground state.", "r²SCAN puts the magnetic metals Cr, Fe and Co too low in energy beside many of their compounds, so one that has been made can seem unstable, most of all where that element is among its competing phases.", "r²SCAN can give a metal moments that are too large, or that the real one lacks, and can choose the wrong order."], "caution": "The crystal's structure or ground state is in some doubt; see the notes after the results.", "structure": {"cell": {"a": 2.963, "c": 8.352}, "sites": [["Ti", "1a", 0, 0, 0], ["Co", "1d", 0.5, 0.5, 0.5], ["Co", "2h", 0.5, 0.5, 0.1675], ["Ga", "2g", 0, 0, 0.3364]], "relaxed_in": "r²SCAN", "starting_structure": "a calculated one from the Alexandria database"}, "values": {"mean_charges_e": {"Ti": 1.38, "Co": -0.6, "Ga": 0.21}, "charges_of_unlike_sites_e": {"Co1": -0.32, "Co2": -0.74}, "mean_basin_volumes_Å3": {"Ti": 9.1, "Co": 13.3, "Ga": 12.2}}, "ground_state": {"method": "r²SCAN", "program": "our DFT code", "energy_above_hull_meV_per_atom": 98, "magnetic_order": "antiferromagnetic"}, "notes_on_the_results": {"notes": ["The remaining notes are on the crystal's structure and ground state.", "Another structure of this formula, one from Alexandria in space group P-3m1, lies 73 meV per atom below the crystal."]}, "run_times": {"this_property": ["Our DFT code, r²SCAN single point with Bader charges (12 atoms, 576 k-points, spin-polarised): 51 s on 16 vCPUs (Intel Xeon)."]}}